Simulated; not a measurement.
{"formula": "Hf3VZn8", "space_group": "R3m", "property": "magnetic ground state among collinear orders", "method": {"name": "r²SCAN", "program": "dft", "known_error": "On metals of V to Ni other than oxides and halides in our tests, it told rightly whether a magnet has a net moment or is an antiferromagnet in 82 of 96, made strong magnets' net moments 14% too large on average, and gave moments to 13 of 22 that have no magnetic order. Its competing phases and elements may have used any of our builds. Put on one zero, their energies agreed within 0.13 meV per atom in nine of ten, but about one magnetic run in fifty ended in another state."}, "notes": ["The moments are spins alone, and a site's is that within a sphere whose radius is about 0.4 of its atom's shortest bond.", "A label such as Hf1 counts that element's sites, in the structure's order.", "The values with spin–orbit coupling rest on a further run, with no atom moved and the spins started along c. All the others leave it out.", "Moments that are too large can reverse the polarisation's sign, as they do in iron.", "In our tests r²SCAN made most magnetic metals' net moments too large, a few by over half. A weak moment can be several times too large, and even a large one may not be real."], "caution": "Some of these results are doubtful; see the notes after them.", "structure": {"cell": {"a": 5.084, "c": 25.059}, "sites": [["Hf", "3a", 0, 0, 0], ["Hf", "3a", 0, 0, 0.127], ["Hf", "3a", 0, 0, 0.5054], ["V", "3a", 0, 0, 0.6282], ["Zn", "3a", 0, 0, 0.3149], ["Zn", "3a", 0, 0, 0.815], ["Zn", "9b", 0.1669, 0.8331, 0.3978], ["Zn", "9b", 0.1669, 0.8331, 0.8985]], "relaxed_in": "r²SCAN", "starting_structure": "a calculated one, made by putting other elements into a structure from the Materials Project or the Crystallography Open Database and relaxing it with the learned potential PET-OMat"}, "values": {"magnetic_order": "ferromagnetic", "kind_of_order_is_decided_in_this_method": true, "net_moment_μB_per_formula_unit": 1.37, "magnetisation_T": 0.085, "site_moments_μB": {"Hf1": 0.04, "Hf2": -0.41, "Hf3": -0.4, "V": 2.49, "Zn1": -0.04}, "spin_polarisation_at_fermi_level_percent": -3, "with_spin_orbit": {"sizes_of_spin_moments_μB": {"Hf": {"from": 0.02, "to": 0.41}, "V": 2.47}, "net_spin_moment_μB_per_formula_unit": 1.31}, "without_it_on_the_same_k_points": {"sizes_of_spin_moments_μB": {"Hf": {"from": 0.02, "to": 0.41}, "V": 2.47}, "net_spin_moment_μB_per_formula_unit": 1.29}}, "ground_state": {"method": "r²SCAN", "program": "dft", "energy_above_hull_meV_per_atom": 3}, "notes_on_the_results": {"notes": ["By their coarse meshes of k-points, the list's energies can be several meV off.", "The polarisation is averaged over about 0.1 eV, and is negative since it favours the minority spin.", "The opposed moments on Hf are too small to count in the order's name, and over 0.5 μB they would make it ferrimagnetic.", "This is the lowest state found from seven collinear starts. The list's distances and energies, per V, are from rougher runs with fewer k-points, on the structure relaxed from parallel spins. With the two compared states relaxed and with the full k-points, the best other state lies 52 meV per V higher. The list leaves out further states, from +40 up."]}}